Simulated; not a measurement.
{"formula": "GdSiO3(OH)", "space_group": "P2_1/c", "property": "effective masses", "method": {"name": "r²SCAN without spin–orbit coupling or phonons, as the bare bands' conductivity masses, averaged over each edge's carriers at 300 K", "program": "The DFT code and BoltzTraP2 26.3.1"}, "notes": ["A carrier's mass is the harmonic mean over directions.", "The distance to the next band is the least at one k-point, among the states within 0.1 eV of the edge.", "Spin–orbit coupling on its heavy atoms can change the masses markedly.", "The moments are held in their order, which a real crystal may have lost at 300 K. Another order, even of nearly the same energy, can halve or double a heavy mass.", "Values are capped at 50 mₑ. A heavier mass is only rough, and the interpolation's noise can make it far too light.", "Coordinates of k are in the reciprocal axes of the conventional cell.", "The remaining notes are on the crystal's structure and ground state.", "The gap in r²SCAN is typically 20 to 30% too narrow, by our tests.", "r²SCAN can choose the wrong magnetic order, or give one to a crystal that really has none."], "caution": "Some of these results are doubtful; see the notes after them.", "structure": {"cell": {"a": 7.911, "b": 6.396, "c": 6.938, "beta": 113.55}, "sites": [["Gd", "4e", 0.2175, 0.1345, 0.1126], ["H", "4e", 0.452, 0.6801, 0.8735], ["Si", "4e", 0.2414, 0.6116, 0.1297], ["O", "4e", 0.0872, 0.7072, 0.5508], ["O", "4e", 0.2221, 0.0546, 0.7945], ["O", "4e", 0.2711, 0.0296, 0.4519], ["O", "4e", 0.4436, 0.7425, 0.2492]], "relaxed_in": "r²SCAN", "starting_structure": "a calculated one from the Open Quantum Materials Database"}, "values": {"electron_mass_mₑ": "over 50", "electron_masses_by_direction_mₑ": {"along b": "over 50", "at 7° from [101]": "over 50", "along [10−1]": "over 50"}, "electron_density_of_states_mass_mₑ": 49, "effective_density_of_conduction_states_at_300_K_per_cm3": 8.7e+21, "conduction_bottom_at": "Γ", "distance_to_the_next_conduction_band_of_its_spin_eV": 0.0, "hole_mass_mₑ": 2.5, "hole_masses_by_direction_mₑ": {"along c": 1.4, "along b": 2.2, "normal to the bc plane": "over 50"}, "hole_density_of_states_mass_mₑ": 6.1, "effective_density_of_valence_states_at_300_K_per_cm3": 3.8e+20, "valence_top_at": "zone-boundary point k = (0, 0.5, 0)", "distance_to_the_next_valence_band_of_its_spin_eV": 0.0}, "ground_state": {"method": "r²SCAN", "program": "dft", "energy_above_hull_meV_per_atom": 22, "magnetic_order": "antiferromagnetic"}, "notes_on_the_results": {"notes": ["Electrons, whose edge lies at Γ: 310 mₑ along b, 410 at 7° from [101] and 600 along [10−1], with a harmonic mean of 410. Their density-of-states mass, with all bands and valleys, is 49.2 mₑ. At the edge's own wavevector, the next band of its spin lies 0.03 eV higher. Among the states within 0.1 eV of the edge, that vertical distance falls to zero.", "Holes, whose edge lies at the zone-boundary point k = (0, 0.5, 0): 1.39 mₑ along c, 2.17 along b and 110 normal to the bc plane, with a harmonic mean of 2.52. Their density-of-states mass, with all bands and valleys, is 6.12 mₑ. Two bands of one spin meet at the edge, to within 5 meV.", "The conduction bottom is probably gadolinium's empty 4f level, as it chiefly was in 161 of the 162 similar crystals with such heavy electrons whose edges we analysed. The electrons' masses then depend strongly on where that level falls, and in one repeat a second code's was nearly three times as heavy."], "on_the_method": {"known_error": "We have no test on magnets or on bands as narrow as its electrons', whose masses depend strongly on the functional, and whose real carriers often hop as small polarons."}}, "run_times": {"this_property": ["r²SCAN single point with band energies, 8 runs (28 atoms, 120 k-points, spin-polarised): from 31 s (bands at 2 k-points) to 2.9 min (bands at 160 k-points) on 16 vCPUs (Intel Xeon), summing to 15 min.", "BoltzTraP2, band interpolation and Boltzmann transport (28 atoms, 34 bands, 471 irreducible k-points): 14 s on 4 vCPUs (AMD EPYC).", "Together these used 4.0 vCPU-hours."]}}